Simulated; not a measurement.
{"material": "amorphous SiO₂/largely crystalline HfO₂ with an oxide layer of 75% La and 25% Mg", "family": "dipole layers between amorphous silica and largely crystalline hafnia", "design": {"dopant": "La", "codopant": "Mg", "share": 25}, "added_cations_1e14_per_cm2": {"La": 5.44, "Mg": 1.81}, "method": "Learned potentials made this structure. NEP89 quenched the two films, and PET-MAD relaxed them, and then, with every mass set to 25 u, melted the middle of the stack at 5000 K, held it at 3200 K for 4.5 ps, cooled it to 1400 K in 9 ps and then to 100 K, and relaxed it. r²SCAN at 500 eV (PAW, Γ point, dipole correction) then relaxed it for up to 12 steps, towards 0.12 eV/Å. Atoms tagged 0 stayed where the potentials put them, and those tagged 2 moved as one body. The undoped stacks' and crystalline oxides' values were calculated beforehand in the DFT code, with the same PAW files. A threshold shift is the vacuum step of a blank, which is the same stack with a layer of HfO₂, less this stack's.", "check_against_measurements": "This method missed its check: for six elements, differences between mean shifts were 0.32 V off, where 0.25 was allowed and predicting no change gives 0.44. That supports a large change's direction, and not its size. The other quantities are unchecked.", "limits": "There is no silicon channel, gate metal or fixed charge, and the layer was put at the interface by hand. The potentials have no explicit long-range electrostatics. PET-MAD's energies favour large dipoles more than r²SCAN's do, so it probably exaggerates differences between layers. The slab's free faces can set its gap. The melt's height is fixed by an assumed volume for each oxide, which the added thickness mostly repeats.", "note": "This is one small glass. Its step scatters from glass to glass by 0.6 to 1.2 V, depending on the layer, so only the mean of many is a prediction. A state's shares are as the DFT code divides it among the atoms, and another division would give other shares.", "zero_of_the_shifts": "The blank only adds HfO₂ to HfO₂, which should shift nothing, yet its vacuum step lies 0.26 ± 0.05 V from that of the stack with no layer, for an unknown cause. So the zero of these shifts is unsure by about that much, and those from the blank were mostly more negative than the measured ones.", "threshold_shift_of_all_cells_V": {"mean": -0.544, "standard_error": 0.069, "cells": 126, "mean_from_the_stack_with_no_layer": -0.279}, "r2SCAN": {"vacuum_step_hafnia_less_silica_eV": -0.307, "slab_gap_eV": 4.141, "highest_filled_state_shares": {"O": 0.94, "Si": 0.0, "Hf": 0.04, "La": 0.01, "Mg": 0.01}, "lowest_empty_state_shares": {"O": 0.59, "Si": 0.13, "Hf": 0.03, "La": 0.23, "Mg": 0.01}, "threshold_shift_V": -1.062, "largest_force_left_eV_per_angstrom": 0.112, "dopants": {"La": {"effective_coordination_number": 5.5, "oxygen_bond_angstrom": 2.421, "share_of_its_oxygens_on_Si": 0.46, "share_of_its_oxygens_on_Hf": 0.58}, "Mg": {"effective_coordination_number": 4.05, "oxygen_bond_angstrom": 1.977, "share_of_its_oxygens_on_Si": 0.12, "share_of_its_oxygens_on_Hf": 0.88}}, "Si_O_Si_bridges": 42, "oxygens_on_one_Si": 12, "O_O_bonds": 0}, "structure_from_the_learned_potentials": {"cell_angstrom": [10.5, 10.5, 29.0], "elements": "O O Si O O O O Si Si O O Si O O O Si O O Si Si Si O O Si O O O Si O O Si Si O O O O O Si Si O O O Si Si O O Si O O Si O O O O O O O O O Si O Si Si O O O O Si Si O O Si Hf O O O Hf Hf O O O Hf O Hf O Hf Hf O O Hf Hf O O O O Hf O O O O Hf Hf O Hf Hf O O O O O O O O O Hf Hf Hf Hf O O O O O Hf O O Hf O O O O Hf O O O Hf Hf O O O Hf O O O O O La Mg O O O La O La La O La O O O Mg O La", "tags": "1000101110101100011011011111001100111011010100010001010111100101000010001122121211112122222221222112121221121122111212221221111111121222112212211111111111111111111", "positions_angstrom": [[10.228, 1.073, 11.287], [0.514, 7.755, 7.933], [7.578, 5.099, 5.972], [5.448, 2.96, 7.326], [0.348, 9.118, 10.416], [6.96, 9.418, 5.754], [8.726, 8.352, 11.675], [8.677, 1.257, 11.786], [3.229, 0.168, 9.473], [1.35, 4.02, 5.387], [1.281, 10.027, 12.804], [0.034, 3.964, 6.372], [2.178, 0.607, 10.654], [3.72, 8.854, 12.798], [3.249, 5.728, 5.617], [6.077, 6.374, 8.225], [7.47, 6.648, 5.398], [9.807, 6.682, 9.718], [0.827, 10.402, 11.307], [3.808, 7.034, 6.382], [4.224, 3.981, 11.294], [4.065, 2.701, 12.244], [5.039, 7.69, 5.553], [8.419, 9.014, 13.14], [1.092, 6.644, 12.029], [8.443, 9.05, 9.222], [2.811, 4.792, 11.598], [6.306, 6.214, 11.364], [6.71, 7.757, 7.658], [0.316, 5.029, 7.563], [8.009, 0.125, 9.094], [4.301, 8.439, 11.359], [4.504, 6.445, 7.756], [2.979, 3.756, 7.458], [8.474, 0.166, 13.003], [4.328, 9.774, 10.336], [8.464, 2.78, 12.13], [4.164, 3.02, 8.283], [9.458, 8.259, 10.229], [4.84, 3.446, 15.529], [4.05, 3.232, 5.135], [1.746, 5.772, 9.51], [5.555, 2.891, 5.719], [4.428, 6.949, 16.332], [9.461, 0.794, 8.566], [3.743, 1.508, 8.691], [9.966, 0.881, 7.036], [7.703, 0.763, 10.538], [0.534, 10.145, 6.723], [2.902, 4.169, 5.867], [2.411, 9.718, 8.463], [6.323, 6.068, 9.751], [6.595, 4.036, 5.207], [7.704, 5.936, 12.039], [0.008, 2.388, 6.759], [6.898, 8.746, 13.711], [5.734, 7.733, 11.53], [5.295, 5.038, 11.89], [3.34, 7.322, 10.683], [0.559, 6.25, 8.574], [9.084, 4.483, 5.806], [6.25, 9.341, 15.102], [1.488, 8.949, 7.377], [4.438, 3.763, 9.701], [8.576, 0.774, 6.226], [6.12, 1.372, 5.544], [6.996, 5.216, 7.507], [7.029, 0.372, 6.48], [2.23, 6.206, 11.006], [2.605, 8.134, 6.491], [6.599, 0.377, 8.105], [6.583, 7.89, 6.034], [4.558, 1.548, 16.309], [3.024, 9.168, 19.919], [6.519, 5.603, 23.857], [1.6, 0.355, 22.051], [3.762, 3.933, 19.707], [2.711, 9.102, 22.333], [2.918, 5.673, 20.243], [9.377, 3.854, 21.853], [2.439, 4.016, 18.232], [1.15, 5.509, 17.797], [0.33, 4.398, 13.637], [9.334, 3.875, 19.538], [4.077, 2.105, 23.822], [2.075, 9.043, 17.891], [0.124, 0.352, 23.438], [4.13, 0.356, 21.857], [9.325, 2.105, 23.813], [2.714, 2.105, 22.342], [7.961, 5.602, 22.329], [9.324, 5.608, 23.809], [6.52, 9.098, 23.858], [0.692, 7.582, 18.452], [1.268, 2.103, 23.865], [5.375, 0.35, 23.442], [4.127, 3.852, 21.858], [1.538, 4.124, 16.01], [1.346, 9.029, 16.046], [6.846, 3.851, 22.05], [6.585, 4.078, 16.316], [5.374, 7.35, 23.436], [6.678, 1.964, 16.495], [5.375, 3.851, 23.443], [7.962, 2.102, 22.335], [8.146, 5.66, 20.226], [0.082, 2.286, 19.53], [1.597, 3.853, 22.052], [9.923, 2.217, 15.762], [8.021, 4.551, 15.151], [9.374, 7.352, 21.846], [6.847, 0.352, 22.048], [5.976, 0.279, 19.451], [2.918, 1.722, 15.166], [6.862, 1.833, 18.627], [0.122, 3.853, 23.441], [6.655, 6.176, 18.791], [2.711, 5.605, 22.336], [1.266, 5.606, 23.859], [9.378, 0.357, 21.85], [0.61, 10.329, 18.482], [4.125, 7.35, 21.852], [6.519, 2.099, 23.862], [4.066, 0.44, 19.628], [7.571, 9.766, 15.932], [8.096, 2.151, 20.216], [9.609, 0.472, 19.679], [3.019, 2.045, 20.241], [0.174, 5.425, 19.676], [10.147, 4.135, 17.651], [3.358, 0.216, 17.632], [0.122, 7.352, 23.433], [8.876, 9.093, 20.089], [1.594, 7.353, 22.041], [4.077, 9.101, 23.808], [7.961, 9.102, 22.328], [10.02, 4.238, 15.434], [5.704, 7.689, 19.253], [6.845, 7.352, 22.04], [1.268, 9.1, 23.858], [9.59, 7.202, 19.762], [9.326, 9.104, 23.803], [4.075, 5.606, 23.813], [3.51, 6.382, 15.117], [8.452, 7.024, 18.101], [9.558, 8.436, 14.133], [9.492, 8.32, 16.513], [3.942, 7.322, 19.858], [5.472, 4.776, 19.489], [5.299, 8.25, 15.854], [0.12, 6.262, 16.076], [9.544, 4.78, 11.846], [3.366, 7.307, 17.568], [2.897, 4.186, 14.305], [3.46, 0.634, 13.148], [5.64, 5.887, 16.85], [1.188, 2.09, 17.356], [7.551, 3.865, 18.138], [8.517, 0.792, 18.029], [4.801, 2.302, 18.286], [8.378, 1.071, 16.036], [5.236, 0.144, 14.912], [1.508, 7.928, 14.01]]}, "structure_after_r2SCAN": {"cell_angstrom": [10.5, 10.5, 29.0], "elements": "O O Si O O O O Si Si O O Si O O O Si O O Si Si Si O O Si O O O Si O O Si Si O O O O O Si Si O O O Si Si O O Si O O Si O O O O O O O O O Si O Si Si O O O O Si Si O O Si Hf O O O Hf Hf O O O Hf O Hf O Hf Hf O O Hf Hf O O O O Hf O O O O Hf Hf O Hf Hf O O O O O O O O O Hf Hf Hf Hf O O O O O Hf O O Hf O O O O Hf O O O Hf Hf O O O Hf O O O O O La Mg O O O La O La La O La O O O Mg O La", "tags": "1000101110101100011011011111001100111011010100010001010111100101000010001122121211112122222221222112121221121122111212221221111111121222112212211111111111111111111", "positions_angstrom": [[10.252, 1.155, 11.191], [0.514, 7.755, 7.933], [7.578, 5.099, 5.972], [5.448, 2.96, 7.326], [0.353, 9.179, 10.372], [6.96, 9.418, 5.754], [8.779, 8.415, 11.689], [8.717, 1.34, 11.725], [3.234, 0.174, 9.468], [1.35, 4.02, 5.387], [1.236, 10.12, 12.795], [0.034, 3.964, 6.372], [2.194, 0.625, 10.642], [3.719, 8.979, 12.756], [3.249, 5.728, 5.617], [6.077, 6.374, 8.225], [7.47, 6.648, 5.398], [9.814, 6.705, 9.719], [0.824, 10.458, 11.283], [3.808, 7.034, 6.382], [4.224, 4.033, 11.252], [4.044, 2.76, 12.2], [5.039, 7.69, 5.553], [8.494, 9.134, 13.133], [1.12, 6.782, 11.948], [8.433, 9.055, 9.23], [2.832, 4.882, 11.537], [6.288, 6.281, 11.367], [6.71, 7.757, 7.658], [0.316, 5.029, 7.563], [8.009, 0.133, 9.097], [4.313, 8.522, 11.341], [4.504, 6.445, 7.756], [2.979, 3.756, 7.458], [8.573, 0.278, 12.965], [4.374, 9.818, 10.288], [8.499, 2.864, 12.069], [4.164, 3.02, 8.283], [9.478, 8.294, 10.235], [5.079, 3.76, 15.365], [4.05, 3.232, 5.135], [1.781, 5.819, 9.468], [5.555, 2.891, 5.719], [4.6, 7.226, 16.232], [9.461, 0.794, 8.566], [3.743, 1.508, 8.691], [9.966, 0.881, 7.036], [7.708, 0.811, 10.522], [0.534, 10.145, 6.723], [2.902, 4.169, 5.867], [2.411, 9.718, 8.463], [6.317, 6.098, 9.754], [6.595, 4.036, 5.207], [7.675, 6.044, 12.066], [0.008, 2.388, 6.759], [6.967, 8.914, 13.688], [5.734, 7.798, 11.538], [5.288, 5.085, 11.882], [3.372, 7.405, 10.632], [0.559, 6.25, 8.574], [9.084, 4.483, 5.806], [6.382, 9.627, 15.043], [1.488, 8.949, 7.377], [4.464, 3.796, 9.67], [8.576, 0.774, 6.226], [6.12, 1.372, 5.544], [6.996, 5.216, 7.507], [7.029, 0.372, 6.48], [2.254, 6.3, 10.954], [2.605, 8.134, 6.491], [6.599, 0.377, 8.105], [6.583, 7.89, 6.034], [4.801, 1.89, 16.179], [3.296, 9.542, 19.785], [6.809, 5.994, 23.73], [1.89, 0.746, 21.924], [4.052, 4.308, 19.596], [3.001, 9.493, 22.205], [3.215, 6.054, 20.108], [9.667, 4.244, 21.725], [2.726, 4.409, 18.125], [1.475, 5.936, 17.709], [0.51, 4.661, 13.605], [9.626, 4.268, 19.422], [4.366, 2.496, 23.694], [2.327, 9.419, 17.759], [0.414, 0.742, 23.311], [4.42, 0.746, 21.73], [9.615, 2.495, 23.685], [3.004, 2.495, 22.214], [8.251, 5.993, 22.202], [9.614, 5.998, 23.681], [6.81, 9.489, 23.73], [0.928, 7.998, 18.36], [1.558, 2.494, 23.738], [5.665, 0.74, 23.314], [4.417, 4.243, 21.73], [1.787, 4.51, 15.93], [1.617, 9.374, 15.913], [7.136, 4.241, 21.923], [6.832, 4.424, 16.111], [5.664, 7.741, 23.308], [6.918, 2.323, 16.34], [5.665, 4.242, 23.315], [8.252, 2.493, 22.207], [8.413, 6.027, 20.088], [0.338, 2.654, 19.427], [1.887, 4.244, 21.924], [10.15, 2.576, 15.705], [8.281, 4.877, 14.946], [9.664, 7.742, 21.718], [7.137, 0.742, 21.92], [6.25, 0.705, 19.346], [3.092, 2.055, 15.128], [7.117, 2.246, 18.483], [0.412, 4.243, 23.313], [6.921, 6.481, 18.625], [3.001, 5.995, 22.208], [1.556, 5.996, 23.732], [9.668, 0.747, 21.723], [0.837, 10.694, 18.326], [4.415, 7.741, 21.724], [6.809, 2.49, 23.734], [4.339, 0.816, 19.508], [7.716, 10.103, 15.829], [8.35, 2.56, 20.069], [9.848, 0.851, 19.542], [3.296, 2.423, 20.106], [0.461, 5.825, 19.571], [10.443, 4.536, 17.57], [3.602, 0.586, 17.519], [0.412, 7.743, 23.305], [9.137, 9.473, 19.95], [1.884, 7.744, 21.913], [4.367, 9.491, 23.68], [8.251, 9.492, 22.2], [10.255, 4.587, 15.425], [5.939, 7.981, 19.058], [7.135, 7.743, 21.912], [1.558, 9.49, 23.73], [9.846, 7.572, 19.647], [9.616, 9.494, 23.675], [4.365, 5.996, 23.685], [3.712, 6.644, 15.007], [8.709, 7.385, 17.97], [9.614, 8.564, 14.146], [9.7, 8.786, 16.497], [4.204, 7.708, 19.742], [5.811, 5.048, 19.389], [5.419, 8.575, 15.824], [0.42, 6.677, 15.971], [9.531, 4.904, 11.945], [3.503, 7.553, 17.455], [3.12, 4.422, 14.207], [3.376, 0.739, 13.198], [5.845, 6.189, 16.71], [1.48, 2.485, 17.3], [7.825, 4.268, 17.913], [8.744, 1.144, 17.893], [5.052, 2.669, 18.129], [8.592, 1.417, 15.901], [5.374, 0.426, 14.81], [1.55, 7.958, 14.026]]}, "run_times": ["melt and quench of 2 cells with the learned potential PET-MAD, 64 runs (163 atoms): 2,056 to 5,463 s each on 4 vCPUs (AMD EPYC, Intel Xeon).", "r²SCAN relaxation, 126 runs (163 atoms): 130 to 1,142 s each on 16 vCPUs (AMD EPYC, Intel Xeon).", "HSE06 single point, 4 runs (163 atoms): 418 to 1,018 s each on 16 vCPUs (AMD EPYC, Intel Xeon)."]}